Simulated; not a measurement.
{"formula": "LaVI5O16", "space_group": "P2_1/c", "property": "a calculation that gave no result", "of": "relaxed structure and ground state", "method": {"name": "rVV10", "program": "VASP 6.6.1", "in_general": "The crystal is relaxed with density functional theory in VASP, a plane-wave PAW code, using rVV10, a nonlocal van der Waals functional, with spin. DFT starts from a learned potential's guess (PET-MAD or PET-OMat) where that lies near the starting structure, and from the starting structure too where the guess goes far. A few collinear magnetic orders are tried wherever a moment survives, and the relaxation keeps the starting symmetry unless such an order lowers it. All this is at 0 K, for perfectly ordered crystals, without zero-point energy, spin–orbit coupling or a Hubbard U. VASP gives the energies, forces and stresses, and our own optimiser moves the atoms and the cell, with the stress corrected for the finite cutoff."}, "notes": ["Its times may leave out other runs that it had begun."], "structure": {"relaxed_in": null, "starting_structure": "a measured one from the Crystallography Open Database", "before_relaxation": {"space_group": "P2_1/c", "cell": {"a": 7.562, "b": 18.102, "c": 12.624, "beta": 124.26}, "sites": [["La", "4e", 0.0119, 0.2338, 0.2602], ["V", "4e", 0.4961, 0.5013, 0.7682], ["I", "4e", 0.0297, 0.5051, 0.2408], ["I", "4e", 0.1288, 0.6293, 0.5518], ["I", "4e", 0.3129, 0.3264, 0.1024], ["I", "4e", 0.3457, 0.6629, 0.0658], ["I", "4e", 0.4579, 0.1247, 0.0631], ["O", "4e", 0.0091, 0.0928, 0.2105], ["O", "4e", 0.0487, 0.1763, 0.4525], ["O", "4e", 0.0943, 0.0515, 0.8741], ["O", "4e", 0.1725, 0.6612, 0.8931], ["O", "4e", 0.2021, 0.6964, 0.4763], ["O", "4e", 0.2177, 0.6822, 0.6935], ["O", "4e", 0.25, 0.1943, 0.9741], ["O", "4e", 0.267, 0.2214, 0.7094], ["O", "4e", 0.2819, 0.0786, 0.6346], ["O", "4e", 0.3116, 0.5223, 0.3], ["O", "4e", 0.318, 0.5646, 0.0859], ["O", "4e", 0.3306, 0.5186, 0.8061], ["O", "4e", 0.3479, 0.0881, 0.1507], ["O", "4e", 0.3518, 0.6863, 0.3128], ["O", "4e", 0.359, 0.57, 0.6107], ["O", "4e", 0.3959, 0.1667, 0.412]]}}, "notes_on_the_results": {"notes": ["It was stopped before it finished."]}, "run_times": {"this_calculation": ["The learned potential PET-OMat, first guess at the structure, which DFT may not use (92 atoms): 17 s on 4 vCPUs (Intel Xeon).", "VASP, rVV10 single point, 10 runs (92 atoms): from 13 min (6 k-points, light settings) to 3.1 h (32 k-points, spin-polarised) on 32 vCPUs, summing to 12 h.", "The learned potential PET-OMat, finite-difference Hessian to precondition DFT's relaxation, 3 runs (92 atoms): 42 to 54 s each on 4 vCPUs (AMD EPYC), summing to 2.4 min.", "VASP, rVV10 relaxation, 3 runs (92 atoms, spin-polarised): from 1.7 h (4 k-points, 3 steps) to 4.4 h (4 k-points, 9 steps) on 32 vCPUs (Intel Xeon), summing to 9.8 h.", "VASP, rVV10 single point with band energies, unfinished (92 atoms, 18 k-points, spin-polarised): 10 h on 32 vCPUs (AMD EPYC).", "Together these used 1011 vCPU-hours."]}}